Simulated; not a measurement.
{"formula": "Na2Cu2ThSe4", "space_group": "C2/m", "property": "spin–orbit splittings at the band edges", "method": {"name": "r²SCAN with spin–orbit coupling", "program": "dft", "known_error": "In our tests on 11 semiconductors with no atom heavier than tellurium, r²SCAN's split-off energies were typically 5% under the measured ones (in Carrier and Wei, arXiv:cond-mat/0403409), while its gaps are usually too narrow, and its spin splittings have had only one test against measurement (Sakano et al., arXiv:1205.3005)."}, "notes": ["The bands, and so the gap, were made self-consistent with spin–orbit coupling, with no atom moved.", "The crystal has an inversion, which with time reversal keeps every level twofold, so no band's spins are split.", "The remaining notes are on the crystal's structure and ground state.", "r²SCAN puts Cu's and Ag's filled d levels too high, so such a compound's gap is typically 0.6 to 1.1 eV too narrow, and can close."], "structure": {"cell": {"a": 14.75, "b": 4.07, "c": 7.648, "beta": 113.65}, "sites": [["Na", "4i", 0.1353, 0, 0.5722], ["Cu", "4i", 0.3136, 0, 0.0035], ["Th", "2a", 0, 0, 0], ["Se", "4i", 0.2137, 0, 0.205], ["Se", "4i", 0.4836, 0, 0.2568]], "relaxed_in": "r²SCAN", "starting_structure": "a calculated one from the Alexandria database"}, "values": {"r²SCAN_gap_without_the_coupling_eV": 1.0, "r²SCAN_gap_with_the_coupling_eV": 1.0, "valence_top_at": "Γ", "conduction_bottom_at": "Γ", "valence_spin_splitting_meV": 0, "valence_spin_splitting_coefficient_α_eV_Å": 0, "conduction_spin_splitting_meV": 0, "conduction_spin_splitting_coefficient_α_eV_Å": 0}, "ground_state": {"method": "r²SCAN", "program": "dft", "energy_above_hull_meV_per_atom": 25, "magnetic_order": "none"}, "notes_on_the_results": {"notes": ["Without the coupling, neither edge is a threefold level that lies clear of the other bands, so no split-off energy is given."]}, "run_times": {"this_property": ["r²SCAN+SOC single point with band energies (9 atoms, 48 k-points, with a search for the band edges over many further k-points): 19 s on 16 vCPUs (Intel Xeon)."]}}